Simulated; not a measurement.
{"formula": "Sr6Mg7H26", "space_group": "C2/m", "property": "relaxed structure and formation energy", "method": {"name": "r²SCAN", "program": "dft", "known_error": "On compounds other than oxides and halides in our tests, it missed measured formation enthalpies by 0.06 eV per atom and volumes by 1.6% on average. Its competing phases and elements may have used one too. Put on one zero, their energies agreed within 0.13 meV per atom in nine of ten, but about one magnetic run in fifty ended in another state."}, "notes": ["A learned potential took the relaxation's first steps, and DFT finished it. No distortion of lower symmetry was looked for, except any that an order of spins or orbitals brings, so the crystal may be unstable against one.", "The hull is built from a list of measured and predicted phases of these elements, in the same method. Most of those were relaxed by a learned potential and then loosely by DFT, which in a few left the potential's cell as it was.", "The formation energy leaves out zero-point energy, which matters with so much hydrogen.", "A label such as Sr1 counts that element's sites, in the structure's order.", "The measured crystal that matches it was made under high pressure, and may be only metastable at normal pressure.", "The formation energy is relative to fcc Sr (ferromagnetic in r²SCAN, unlike the real metal; the moments lower that metal by about 8 meV per Sr atom), hcp Mg and H₂ molecules.", "Our list of phases has no other structure of this formula, so none was compared.", "The gap in r²SCAN is typically 20 to 30% too narrow, by our tests."], "structure": {"cell": {"a": 18.14, "b": 5.618, "c": 11.549, "beta": 128.45}, "sites": [["Sr", "4i", 0.1443, 0, 0.4064], ["Sr", "4i", 0.1598, 0, 0.9018], ["Sr", "4i", 0.3512, 0, 0.8455], ["Mg", "2a", 0, 0, 0], ["Mg", "4h", 0, 0.2441, 0.5], ["Mg", "4i", 0.2783, 0, 0.2901], ["Mg", "4i", 0.4844, 0, 0.2207], ["H", "4i", 0.0931, 0, 0.5771], ["H", "4i", 0.1291, 0, 0.1684], ["H", "4i", 0.3503, 0, 0.0763], ["H", "4i", 0.3849, 0, 0.6708], ["H", "4i", 0.4122, 0, 0.4231], ["H", "8j", 0.0124, 0.2264, 0.6789], ["H", "8j", 0.0263, 0.2535, 0.9162], ["H", "8j", 0.2452, 0.2588, 0.6193], ["H", "8j", 0.2483, 0.2662, 0.8537]], "relaxed_in": "r²SCAN", "before_relaxation": {"source": "a calculated one from the Materials Project", "space_group": "C2/m", "cell": {"a": 18.26, "b": 5.636, "c": 11.569, "beta": 128.4}, "sites": [["Sr", "4i", 0.1445, 0, 0.4073], ["Sr", "4i", 0.1579, 0, 0.9022], ["Sr", "4i", 0.3498, 0, 0.8468], ["Mg", "2a", 0, 0, 0], ["Mg", "4h", 0, 0.2431, 0.5], ["Mg", "4i", 0.2787, 0, 0.2914], ["Mg", "4i", 0.4869, 0, 0.2238], ["H", "4i", 0.0935, 0, 0.5805], ["H", "4i", 0.1293, 0, 0.1719], ["H", "4i", 0.3535, 0, 0.0773], ["H", "4i", 0.3826, 0, 0.6695], ["H", "4i", 0.4122, 0, 0.4176], ["H", "8j", 0.009, 0.2228, 0.6765], ["H", "8j", 0.0299, 0.2493, 0.9183], ["H", "8j", 0.2444, 0.2557, 0.6191], ["H", "8j", 0.2474, 0.2652, 0.8531]]}}, "values": {"formation_energy_eV_per_atom": -0.467, "energy_above_hull_meV_per_atom": 3, "cohesive_energy_eV_per_atom": 2.61, "band_gap_eV": 3.49, "gap_is_direct": false, "least_direct_gap_eV": 3.85, "density_g_per_cm3": 2.6, "volume_Å3_per_atom": 11.82, "magnetic_order": "none", "dimensions_of_bonding": 3, "is_polar": false, "nearest_neighbours_Å": {"Mg–H": 1.87, "Sr–H": 2.43}, "neighbours": {"Sr1": "10 H at 2.43 to 2.89 Å", "Sr2": "12 H at 2.50 to 3.14 Å [distorted SrH₁₂ anticuboctahedron]", "Sr3": "12 H at 2.44 to 3.07 Å [distorted SrH₁₂ cuboctahedron]", "Mg1, Mg2 and Mg4": "6 H at 1.87 to 2.02 Å [MgH₆ octahedron, angles 82 to 108°]", "Mg3": "6 H at 1.90 to 2.14 Å [MgH₆ octahedron, uneven bonds, angles 75 to 102°]", "H1": "2 Mg at 1.91 Å (92° apart) and 2 Sr at 2.65 and 3.14 Å", "H2": "2 Mg at 1.90 and 2.14 Å (158° apart) and 3 Sr (1 at 2.59 and 2 at 2.85 Å)", "H3": "1 Mg at 1.91 Å and 4 Sr (1 at 2.68, 1 at 2.71 and 2 at 2.84 Å)", "H4": "1 Mg at 1.87 Å and 3 Sr (1 at 2.44 and 2 at 2.89 Å)", "H5": "3 Mg (1 at 1.90 and 2 at 1.91 Å)", "H6": "2 Mg at 1.90 and 1.94 Å (123° apart) and 2 Sr at 2.61 and 2.68 Å", "H7": "2 Mg at 1.94 and 2.02 Å (164° apart) and 3 Sr (1 at 2.61, 1 at 2.90 and 1 at 3.07 Å)", "H8 and H9": "1 Mg at 1.92 to 1.93 Å and 3 Sr at 2.43 to 2.59 Å"}, "shortest_distances_of_other_pairs_Å": {"Mg–Mg": 2.74, "Sr–Mg": 3.36, "Sr–Sr": 3.81}, "lowest_mixture_of_other_formulas": [{"formula": "SrMgH4", "space_group": "Cmc2_1", "share_of_atoms": 0.923, "formation_energy_eV_per_atom": -0.487, "structure_is_from": "the Materials Project"}, {"formula": "MgH2", "space_group": "P4_2/mnm", "share_of_atoms": 0.077, "formation_energy_eV_per_atom": -0.265, "structure_is_from": "the Materials Project"}], "energy_above_that_mixture_meV_per_atom": 3}, "measured": ["Measured at an unlisted temperature: a = 18.269 Å, b = 5.671 Å, c = 11.575 Å and β = 128.72° (Bertheville et al., Journal of Alloys and Compounds 356, 128, 2003; COD 1531183). That crystal had deuterium in place of hydrogen. That crystal was made under high pressure. The relaxed volume is 1.5% smaller. In the measured cell, the relaxed fractional coordinates put every atom within 0.20 Å of its measured place."], "notes_on_the_results": {"notes": ["Through its 10 H, Sr1 shares faces with 2 Sr and 1 Mg, edges with 4 Sr and 4 Mg, and corners with 3 Sr and 3 Mg. Through its 12 H, Sr2 shares faces with 5 Sr and 2 Mg, edges with 1 Sr and 4 Mg, and corners with 5 Sr and 3 Mg. Through its 12 H, Sr3 shares faces with 6 Sr and 6 Mg, an edge with 1 Sr, and corners with 4 Sr. Through its 6 H, each Mg shares faces with 0 to 4 Sr, edges with 1 to 4 Sr and 0 to 2 Mg, and corners with 0 to 4 Sr and 3 to 6 Mg (Mg–H–Mg 123 to 164°).", "The relaxed crystal is itself among the listed phases, one from the Materials Project, and the Materials Project or the COD lists a sample in its space group.", "No moments survive from a start with parallel spins.", "The band gap is indirect, from a point near k = (0.16, 0.56, −0.27) to a point near k = (0.57, 0, −0.53). The least direct gap lies at a point near k = (0.4, 0, −0.38). Here k is in the reciprocal axes of the conventional cell."]}, "run_times": {"relaxation_and_ground_state": ["The learned potential PET-MAD, first guess at the structure, which DFT may not use (39 atoms): 14 s on 4 vCPUs (AMD EPYC).", "r²SCAN single point, 2 runs (39 atoms): 11 s (24 k-points, spin-polarised) and 13 s (80 k-points) on 16 vCPUs (AMD EPYC).", "r²SCAN relaxation (39 atoms, 24 k-points, 4 steps): 10 s on 16 vCPUs (AMD EPYC).", "r²SCAN single point with band energies, 3 runs (39 atoms, 24 k-points): from 10 s (bands at 22 k-points) to 18 s (bands at 76 k-points) on 16 vCPUs (AMD EPYC), summing to 42 s.", "Together these used 21 vCPU-minutes."]}}